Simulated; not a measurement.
{"formula": "FeBO3", "space_group": "R-3c", "property": "the electronic and static permittivities, Born charges and optical vibrations at Γ", "method": {"name": "a repeat of the dielectric response, starting from the crystal as relaxed in r²SCAN+U (U = 2.5 eV on Fe)", "program": "VASP 6.6.1", "the_first_calculation_was_run_in": "r²SCAN+U, with HSE06's ε∞", "as_run": ["The repeat took the electronic permittivity from our DFT code, so it doesn't test that."], "by_quantity": ["static permittivity: r²SCAN+U, with HSE06's ε∞; with our DFT code's ε∞"], "the_first_calculation_in_general": "Perturbation theory gives the electronic permittivity and, except in most magnets, the Born charges. Where it can't take the ground state's functional, another stands in. Harmonic vibrations give the ions' part. Against measurements, r²SCAN's electronic permittivity was typically 5% off (HSE06's 2%), at worst 31% high or 66% low, and the top frequency 3%. Across 120 crystals, r²SCAN's static permittivity was typically 4% off below 20, and 21% above. Our DFT code gives the electrons' response and force constants. A repeat uses VASP. Our own scripts take slopes where runs give only forces or Berry phases, impose symmetry and sum rules, find the modes, and apply Gonze and Lee's formulas."}, "notes": ["The repeat took the electronic permittivity from our DFT code, so it doesn't test that."], "structure": {"cell": {"a": 4.633, "c": 14.535}, "sites": [["Fe", "6b", 0, 0, 0], ["B", "6a", 0, 0, 0.25], ["O", "18e", 0.2972, 0, 0.25]], "relaxed_in": "r²SCAN+U (U = 2.5 eV on Fe)", "starting_structure": "a measured one from the Crystallography Open Database"}, "values": {"static_permittivity": "13.4 (with our DFT code's ε∞)", "lowest_optical_vibration_at_Γ_in_cm⁻¹": 226, "highest_vibration_at_Γ_without_the_longitudinal_shift_in_cm⁻¹": 1207, "highest_vibration_at_Γ_with_the_longitudinal_shift_in_cm⁻¹": 1358}, "notes_on_the_results": {"notes": ["VASP calculated the Born charges from Berry phases, and the vibrations at Γ from displacements, in r²SCAN+U, for the crystal as our DFT code relaxed it, in its magnetic order.", "Born charges in e, as means over directions: Fe +3.93, B +2.46 (principal values +0.96, +3.21 and +3.21), O −2.13 (principal values −2.78, −2.48 and −1.13).", "Optical vibrations at Γ, without the longitudinal shift, run from 226 to 1207 cm⁻¹, and number 27. The lowest one's kinetic energy is 69% Fe and 29% O, and the highest one's 76% B and 24% O. With our DFT code's electronic permittivity, the highest frequency with the field of a long polar wave is 1358 cm⁻¹.", "With our DFT code's electronic part, whose mean is 4.42, VASP's charges and vibrations give a static permittivity of 13.1 in the plane of a and b and 13.9 along c, with a mean of 13.4. The polar vibrations' mean frequency, weighted by what each adds and taken over inverse squares, is 297 cm⁻¹."]}, "run_times": {"this_calculation": ["VASP, r²SCAN+U forces in one displaced cell for Γ phonons, 5 runs (10 atoms, 196 k-points, spin-polarised): 2.5 to 5.7 min each on 16 vCPUs, summing to 19 min.", "VASP, r²SCAN+U single point with Berry-phase polarisation, 6 runs (10 atoms, 7×7×7 k-mesh, spin-polarised): 2.7 to 9.8 min each on 16 vCPUs, summing to 45 min.", "Together these used 17 vCPU-hours."]}}